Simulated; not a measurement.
{"formula": "Ti7Br16", "space_group": "P2_1/c", "property": "a calculation that gave no result", "of": {"calculation": "a fit to the energies of spin orders", "settings": {"transition": "Curie"}}, "method": {"name": "a fit to the energies of spin orders, for the crystal as relaxed in r²SCAN+U+rVV10 (U = 1.4 eV on Ti)", "program": "The DFT code for the ground state"}, "notes": ["The remaining notes are on the crystal's structure and ground state.", "In our tests on five chlorides and bromides, the gap in r²SCAN with a U was up to 1.5 eV too narrow.", "r²SCAN+U+rVV10 can choose the wrong magnetic order, or give one to a crystal that really has none.", "With a U, an order of the d orbitals can distort a crystal far more than it really does."], "caution": "Some of these results are doubtful; see the notes after them.", "structure": {"cell": {"a": 7.655, "b": 10.74, "c": 16.974, "beta": 115.61}, "sites": [["Ti", "2a", 0, 0, 0], ["Ti", "4e", 0.1357, 0.2406, 0.3723], ["Ti", "4e", 0.2498, 0.0083, 0.2596], ["Ti", "4e", 0.3767, 0.7454, 0.1255], ["Br", "4e", 0.0009, 0.2492, 0.4957], ["Br", "4e", 0.1156, 0.0041, 0.8695], ["Br", "4e", 0.121, 0.0015, 0.3749], ["Br", "4e", 0.2386, 0.7444, 0.7506], ["Br", "4e", 0.2493, 0.2486, 0.7462], ["Br", "4e", 0.364, 0.5005, 0.6302], ["Br", "4e", 0.3906, 0.5009, 0.1308], ["Br", "4e", 0.4867, 0.2387, 0.9922]], "relaxed_in": "r²SCAN+U+rVV10 (U = 1.4 eV on Ti)", "starting_structure": "a measured one from the Crystallography Open Database"}, "ground_state": {"method": "r²SCAN+U+rVV10", "program": "dft", "energy_above_hull_meV_per_atom": 13, "magnetic_order": "ferrimagnetic", "kind_of_order_is_decided_in_this_method": false}, "notes_on_the_results": {"notes": ["Those differ slightly, which adds to the error of any difference between the runs, and can by itself fail a check.", "The calculation in r²SCAN+U+rVV10 (U = 1.4 eV on Ti) gave no ordering temperature. The couplings were to be fitted to the energies of collinear orders. 12 runs were made, in cells of up to 92 atoms, of which 3 are left out, for moments that changed their sizes or directions. The k-meshes have 12 to 16 points. That leaves too few to fix the couplings, so there are no values. Spins that turn over or change size with their order don't follow a Heisenberg model.", "The remaining notes are on the crystal's structure and ground state.", "Its volume ends 7% larger than in the measured structure from which it began, which is beyond the usual error.", "The crystal's relaxation began in space group Pnnm with 46 atoms in the primitive cell, and didn't keep that symmetry.", "The magnetic order is undecided, since the lowest states are too close to rank with confidence.", "The gap depends on the order: in r²SCAN+U+rVV10 and on the same k-points, another state, with opposed spins and no net moment, has a gap that is 0.07 eV wider."]}, "run_times": {"this_calculation": ["r²SCAN+U+rVV10 single point, 7 runs (spin-polarised): from 28 s (46 atoms, 16 k-points) to 2.6 min (92 atoms, 12 k-points) on 16 vCPUs (AMD EPYC), summing to 9.7 min.", "r²SCAN+U+rVV10 single point, 4 runs (46 atoms, 16 k-points, spin-polarised): 6.9 to 47 min each on 16 vCPUs (AMD EPYC), summing to 1.8 h.", "r²SCAN+U+rVV10 single point (92 atoms, 12 k-points, spin-polarised): 38 min on 32 vCPUs (Intel Xeon).", "r²SCAN+U+rVV10 single point, with its SCF unconverged (92 atoms, 12 k-points, spin-polarised): 19 min on 32 vCPUs (AMD EPYC).", "Together these used 61 vCPU-hours."]}}